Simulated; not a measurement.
{"material": "ZrO2 with Y on 3.12% of the cation sites and Ta on 3.12% of the cation sites, stress-free", "series": ["Fluorite oxides with 1 Y on cation sites and 1 Ta on cation sites, in a cell of 32 formula units, stress-free: the host changes", "ZrO2 with 1 X on cation sites and 1 Ta on cation sites, in a cell of 32 formula units, stress-free: the element X changes", "ZrO2 with 1 Y on cation sites and 1 X on cation sites, in a cell of 32 formula units, stress-free: the element X changes", "ZrO2 with n Y on cation sites and n Ta on cation sites, in a cell of 32 formula units, stress-free: the number n changes"], "method": "Plane-wave PAW DFT in our DFT code, with static nuclei, in a neutral periodic cell of 32 formula units, Zr30YTaO64. Structures were searched with the learned potential PET-MAD, which also proposed the steps, and relaxed on r²SCAN+rVV10's forces at the k-point (¼, ¼, ¼). Values in r²SCAN, PBEsol and LDA are each relaxed again in that functional, on its own lattice, and HSE06's are single points on the r²SCAN+rVV10 structures. Energies, gaps and charges are taken on four k-points that include Γ, after a search for lower electronic states, which also tries spin in the main method, and in the others if the gap is narrow. A gap is between the last filled and the first empty level there, a defect's included. The smooth cutoff is centred at 570 eV, or 510 eV in HSE06. The cell's edges are free and its angles held, but for the monoclinic phase's own. The polar phase's long axis is a, its polar and spacer layers alternate along b, and its polar axis is c. Space groups are those of the pure oxides. Each phase was tested for a plateau by relaxing its atoms further, towards 0.001 eV/Å, and then its cell if they moved, and any fall of over 0.5 meV per formula unit was kept. The cations are in one fixed quasi-random arrangement. Coordinations are Hoppe's effective ones, with their weighted bond lengths. The search for the tetragonal phase leans against forms in which Hf and Zr lose their eighth bond, and of two searches for a sevenfold phase, one that keeps it whole is preferred to one that half collapses. Two cells' levels are lined up by the mean electrostatic potential at their O atoms. There is no vibrational, surface or interface energy.", "known_errors": ["The checks against measurements give mean differences, for r²SCAN+rVV10 unless another method is named. Our marks were set beforehand. A value's is in brackets, and changes between compositions or stresses have to be within 50% of their size, with 80% going the right way.", "The polar phase's lattice constants, against measured ones of HfO2 with Ce, Y or Zr and of ZrO2: 0.6% off on 16 values (mark 1%). This met our marks.", "The HSE06 gap, against a film of Hf0.5Zr0.5O2: 6% too high on 1 value (mark 10%). This met our marks.", "The tetragonal phase's energy over the monoclinic's at 0 K, against the heats of that change in hot HfO2 and ZrO2: 28% too high on 2 values (mark 30%); the change is 98% off. This missed our marks.", "Whether the dopants with which one lab found a high remanent polarisation (Y, La, Sr, Ba, Nd, Sm and Er) favour polar over monoclinic HfO2, at 6.25%, more than those with a low one (Al, Ga, In, Mg, Co and Ni): 42 of 42 pairs go the right way. This met our marks. The order within either group wasn't tested.", "Which way HfO2's phases move with more Y, Sr, Ba, Mg or Ce, against experiment: 5 of 6 go the right way. This met our marks. The wrong one is Mg's.", "Other dopants weren't checked, nor the effects of vacancies or strain.", "VASP's r²SCAN+rVV10 differs by 6% on 23 energies (of 36 meV per formula unit on average).", "In undoped crystals, on 33 energies (of 47 meV per formula unit on average), the differences from the RPA are 6% for r²SCAN+rVV10, 33% for r²SCAN, 13% for PBEsol, 35% for LDA and 50% for HSE06.", "A doped cell's stress-free phases are searched twice, the second time harder. So a lower form may remain.", "Another quasi-random arrangement of the dopants changed 84 energies between phases by 24% on average, and 28 meV per formula unit at most."], "energy_over_the_polar_phase_meV_per_formula_unit": {"monoclinic (P2₁/c)": {"r²SCAN+rVV10": -31.6, "r²SCAN": -47.3, "PBEsol": -50.0, "LDA": -37.1, "HSE06": -58.6, "methods_agree_on_the_sign": "yes"}, "antipolar orthorhombic (Pbca)": {"r²SCAN+rVV10": -14.4, "r²SCAN": -10.3, "PBEsol": -11.7, "LDA": -13.9, "HSE06": -7.6, "methods_agree_on_the_sign": "yes"}, "tetragonal (P4₂/nmc)": {"r²SCAN+rVV10": 24.0, "r²SCAN": 27.3, "PBEsol": 23.7, "LDA": 8.3, "HSE06": 29.1, "methods_agree_on_the_sign": "yes"}}, "lowest_of_these": {"r²SCAN+rVV10": "monoclinic", "r²SCAN": "monoclinic", "PBEsol": "monoclinic", "LDA": "monoclinic", "HSE06": "monoclinic"}, "r²SCAN+rVV10_over_the_polar_phase_in_two_other_quasi_random_arrangements_searched_once_meV_per_formula_unit": [{"monoclinic": -32.6, "antipolar": -14.4, "tetragonal": 18.8}, {"monoclinic": -32.9, "antipolar": -13.4, "tetragonal": 23.6}], "changes": {"from": "ZrO2, stress-free", "the monoclinic (P2₁/c) phase's energy over the polar phase's, in meV per formula unit": {"r²SCAN+rVV10": 2.6, "r²SCAN": 3.1, "PBEsol": 2.7, "LDA": 2.4, "HSE06": 4.1, "methods_agree_on_the_sign": "yes"}, "the antipolar orthorhombic (Pbca) phase's energy over the polar phase's, in meV per formula unit": {"r²SCAN+rVV10": -0.6, "r²SCAN": -0.3, "PBEsol": -0.5, "LDA": -0.7, "HSE06": -0.2, "methods_agree_on_the_sign": "too close to tell"}, "the tetragonal (P4₂/nmc) phase's energy over the polar phase's, in meV per formula unit": {"r²SCAN+rVV10": -2.8, "r²SCAN": -3.1, "PBEsol": -2.3, "LDA": -1.8, "HSE06": -2.6, "methods_agree_on_the_sign": "too close to tell"}, "the polar phase's gap, in eV": {"r²SCAN+rVV10": -0.26, "r²SCAN": -0.25, "PBEsol": -0.23, "LDA": -0.27, "HSE06": -0.26, "methods_agree_on_the_sign": "yes"}, "the polar phase's last filled and first empty levels, in eV": {"HSE06": [0.02, -0.24]}}, "phases": {"polar orthorhombic (Pca2₁)": {"search": "PET-MAD relaxed 51 starts, of which 51 kept this phase, and r²SCAN+rVV10 refined 2.", "r²SCAN+rVV10": {"a_b_c_A": [5.273, 5.065, 5.087], "volume_per_cation_site_A3": 33.96, "by_element": {"Y": {"coordination": 6.8, "bond_A": 2.262, "bader_charge_e": 2.25}, "Zr": {"coordination": 6.7, "bond_A": 2.146, "bader_charge_e": 2.69}, "Ta": {"coordination": 6.5, "bond_A": 2.045, "bader_charge_e": 3.04}, "O": {"coordination": 3.4, "bond_A": 2.143, "bader_charge_e": -1.34}}, "mean_anion_shifts_from_fluorite_A": {"tetragonal_along_a": 0.357, "polar_along_c": 0.286, "antipolar_along_c": 0.28}, "rms_shift_from_the_pure_phase_A": 0.05}, "r²SCAN": {"a_b_c_A": [5.29, 5.076, 5.102]}, "PBEsol": {"a_b_c_A": [5.26, 5.055, 5.075]}, "LDA": {"a_b_c_A": [5.216, 5.02, 5.035]}, "gap_eV": {"r²SCAN+rVV10": 4.14, "r²SCAN": 4.15, "PBEsol": 3.64, "LDA": 3.63, "HSE06": 5.26}}, "monoclinic (P2₁/c)": {"search": "PET-MAD relaxed 51 starts, of which 51 kept this phase, and r²SCAN+rVV10 refined 2.", "r²SCAN+rVV10": {"a_b_c_A": [5.287, 5.13, 5.235], "angles_deg": [90.0, 90.0, 99.1], "volume_per_cation_site_A3": 35.06, "by_element": {"Y": {"coordination": 6.8, "bond_A": 2.254, "bader_charge_e": 2.24}, "Zr": {"coordination": 6.7, "bond_A": 2.142, "bader_charge_e": 2.68}, "Ta": {"coordination": 6.6, "bond_A": 2.046, "bader_charge_e": 3.03}, "O": {"coordination": 3.4, "bond_A": 2.141, "bader_charge_e": -1.34}}}, "r²SCAN": {"a_b_c_A": [5.332, 5.157, 5.227], "angles_deg": [90.0, 90.0, 99.4]}, "PBEsol": {"a_b_c_A": [5.297, 5.132, 5.213], "angles_deg": [90.0, 90.0, 99.6]}, "LDA": {"a_b_c_A": [5.239, 5.088, 5.185], "angles_deg": [90.0, 90.0, 99.5]}, "gap_eV": {"r²SCAN+rVV10": 4.06, "r²SCAN": 4.03, "PBEsol": 3.51, "LDA": 3.53, "HSE06": 5.14}, "last_filled_and_first_empty_levels'_shifts_from_the_polar_phase_eV": {"HSE06": [-0.01, -0.13]}}, "antipolar orthorhombic (Pbca)": {"search": "PET-MAD relaxed 51 starts, of which 51 kept this phase, and r²SCAN+rVV10 refined 2.", "r²SCAN+rVV10": {"a_b_c_A": [5.261, 5.036, 5.087], "volume_per_cation_site_A3": 33.7, "by_element": {"Y": {"coordination": 6.9, "bond_A": 2.266, "bader_charge_e": 2.25}, "Zr": {"coordination": 6.8, "bond_A": 2.149, "bader_charge_e": 2.69}, "Ta": {"coordination": 6.7, "bond_A": 2.051, "bader_charge_e": 3.04}, "O": {"coordination": 3.4, "bond_A": 2.145, "bader_charge_e": -1.34}}}, "r²SCAN": {"a_b_c_A": [5.271, 5.049, 5.102]}, "PBEsol": {"a_b_c_A": [5.25, 5.026, 5.075]}, "LDA": {"a_b_c_A": [5.212, 4.99, 5.034]}, "gap_eV": {"r²SCAN+rVV10": 4.16, "r²SCAN": 4.14, "PBEsol": 3.63, "LDA": 3.65, "HSE06": 5.27}, "last_filled_and_first_empty_levels'_shifts_from_the_polar_phase_eV": {"HSE06": [-0.13, -0.12]}}, "tetragonal (P4₂/nmc)": {"search": "PET-MAD relaxed 51 starts, of which 51 kept this phase, and r²SCAN+rVV10 refined 6.", "r²SCAN+rVV10": {"a_b_c_A": [5.206, 5.088, 5.084], "volume_per_cation_site_A3": 33.67, "by_element": {"Y": {"coordination": 7.7, "bond_A": 2.297, "bader_charge_e": 2.26}, "Zr": {"coordination": 6.7, "bond_A": 2.155, "bader_charge_e": 2.7}, "Ta": {"coordination": 4.4, "bond_A": 1.938, "bader_charge_e": 3.0}, "O": {"coordination": 3.3, "bond_A": 2.151, "bader_charge_e": -1.35}}, "rms_shift_from_the_pure_phase_A": 0.07, "share_of_Hf_and_Zr_with_eight_bonds_of_those_that_vacancies_allow": 1}, "r²SCAN": {"a_b_c_A": [5.232, 5.099, 5.095]}, "PBEsol": {"a_b_c_A": [5.183, 5.076, 5.072]}, "LDA": {"a_b_c_A": [5.113, 5.04, 5.034]}, "gap_eV": {"r²SCAN+rVV10": 4.45, "r²SCAN": 4.45, "PBEsol": 3.95, "LDA": 3.91, "HSE06": 5.58}, "last_filled_and_first_empty_levels'_shifts_from_the_polar_phase_eV": {"HSE06": [-0.19, 0.13]}}, "non-polar orthorhombic (Pbcn)": {"search": "PET-MAD relaxed 51 starts, of which 51 kept this phase, and r²SCAN+rVV10 refined 2.", "not_found": "In r²SCAN+rVV10 it relaxed to a structure nearer to the tetragonal phase. It ended 0.07 Å rms from the pure tetragonal phase, with 0 atoms over 0.7 Å from its sites, and 4% of the way to the monoclinic phase. That end lies at +24.0 meV per formula unit from the polar phase."}}, "r²SCAN+rVV10_structure_of_the_polar_phase": {"cell_A": [[10.547, 0.0, 0.0], [0.0, 10.129, 0.0], [0.0, 0.0, 10.174]], "fractional_positions": {"Y": "0.0125 0.0072 0.0011", "Zr": "0.0162 0.0084 0.5001; 0.9843 0.2421 0.2511; 0.9861 0.2404 0.7503; 0.0150 0.5082 0.0000; 0.0152 0.5089 0.4999; 0.9833 0.7430 0.2518; 0.9837 0.7410 0.7501; 0.2346 0.0098 0.2507; 0.2349 0.0080 0.7491; 0.2635 0.2399 0.9968; 0.2654 0.2415 0.5002; 0.2349 0.5081 0.7508; 0.2672 0.7427 0.9980; 0.2654 0.7419 0.5009; 0.5150 0.0088 0.0008; 0.5157 0.0071 0.4999; 0.4863 0.2422 0.2520; 0.4849 0.2403 0.7503; 0.5155 0.5079 0.9995; 0.5158 0.5067 0.5006; 0.4843 0.7421 0.2484; 0.4858 0.7410 0.7492; 0.7351 0.0104 0.2491; 0.7350 0.0087 0.7507; 0.7650 0.2423 0.0009; 0.7665 0.2415 0.5015; 0.7340 0.5103 0.2500; 0.7348 0.5074 0.7491; 0.7665 0.7404 0.9973; 0.7645 0.7420 0.5006", "Ta": "0.2333 0.5098 0.2492", "O": "0.1365 0.1511 0.1302; 0.1164 0.1447 0.3768; 0.1344 0.1429 0.6237; 0.1238 0.1507 0.8710; 0.0709 0.4166 0.1883; 0.1880 0.4126 0.4212; 0.0686 0.4082 0.6768; 0.1841 0.4115 0.9324; 0.1410 0.6393 0.1292; 0.1174 0.6413 0.3731; 0.1353 0.6424 0.6248; 0.1158 0.6424 0.8764; 0.0718 0.9070 0.1921; 0.1865 0.9112 0.4346; 0.0663 0.9094 0.6807; 0.1896 0.9056 0.9244; 0.3835 0.1129 0.1263; 0.3663 0.1063 0.3765; 0.3847 0.1065 0.6251; 0.3678 0.1039 0.8758; 0.3139 0.3530 0.1869; 0.4352 0.3383 0.4328; 0.3163 0.3401 0.6803; 0.4320 0.3402 0.9313; 0.3804 0.6013 0.1286; 0.3595 0.6016 0.3708; 0.3849 0.6053 0.6238; 0.3673 0.6058 0.8750; 0.3196 0.8426 0.1777; 0.4345 0.8369 0.4298; 0.3184 0.8390 0.6796; 0.4377 0.8373 0.9319; 0.6325 0.1456 0.1261; 0.6160 0.1442 0.3758; 0.6347 0.1432 0.6256; 0.6140 0.1437 0.8762; 0.5664 0.4093 0.1801; 0.6844 0.4093 0.4302; 0.5665 0.4085 0.6799; 0.6820 0.4093 0.9300; 0.6324 0.6444 0.1256; 0.6130 0.6431 0.3759; 0.6343 0.6428 0.6253; 0.6172 0.6433 0.8749; 0.5666 0.9111 0.1819; 0.6841 0.9101 0.4302; 0.5662 0.9095 0.6796; 0.6839 0.9113 0.9315; 0.8778 0.1131 0.1313; 0.8668 0.1067 0.3774; 0.8854 0.1056 0.6257; 0.8607 0.1130 0.8721; 0.8199 0.3470 0.1797; 0.9356 0.3404 0.4317; 0.8179 0.3405 0.6800; 0.9367 0.3390 0.9334; 0.8853 0.6088 0.1250; 0.8648 0.6064 0.3756; 0.8844 0.6055 0.6245; 0.8661 0.5980 0.8748; 0.8185 0.8434 0.1777; 0.9344 0.8383 0.4319; 0.8152 0.8398 0.6791; 0.9289 0.8289 0.9241"}}, "run_times": ["one phase's search with PET-MAD, and its r²SCAN+rVV10 relaxations in our DFT code, 20 runs (96 atoms): 133 to 578 s each on 8 vCPUs (AMD EPYC, Intel Xeon).", "tighter r²SCAN+rVV10 relaxations of the phases in our DFT code, 12 runs (96 atoms): 49 to 122 s each on 8 vCPUs (AMD EPYC, Intel Xeon).", "r²SCAN+rVV10 single points in our DFT code, with a search for lower electronic states and Bader charges (96 atoms): 924 s on 16 vCPUs (Intel Xeon).", "the phases, bands and saddle relaxed again in r²SCAN, in our DFT code, with steps from PET-MAD (96 atoms): 1,519 s on 8 vCPUs (AMD EPYC).", "tighter r²SCAN relaxations of the phases in our DFT code (96 atoms): 231 s on 8 vCPUs (AMD EPYC).", "r²SCAN single points in our DFT code, with a search for lower electronic states (96 atoms): 352 s on 16 vCPUs (AMD EPYC).", "the phases, bands and saddle relaxed again in PBEsol, in our DFT code, with steps from PET-MAD (96 atoms): 1,374 s on 8 vCPUs (AMD EPYC).", "tighter PBEsol relaxations of the phases in our DFT code (96 atoms): 251 s on 8 vCPUs (AMD EPYC).", "PBEsol single points in our DFT code, with a search for lower electronic states (96 atoms): 91 s on 16 vCPUs (AMD EPYC).", "the phases, bands and saddle relaxed again in LDA, in our DFT code, with steps from PET-MAD (96 atoms): 2,796 s on 8 vCPUs (AMD EPYC).", "tighter LDA relaxations of the phases in our DFT code (96 atoms): 142 s on 8 vCPUs (Intel Xeon).", "LDA single points in our DFT code, with a search for lower electronic states (96 atoms): 71 s on 16 vCPUs (AMD EPYC).", "HSE06 single points in our DFT code, with a search for lower electronic states (96 atoms): 64 s on one H200.", "r²SCAN+rVV10 single points in our DFT code, with a search for lower electronic states, 3 runs (96 atoms): 80 to 264 s each on 16 vCPUs (AMD EPYC, Intel Xeon).", "HSE06 single points in our DFT code, with a search for lower electronic states (96 atoms): 75 s on one H100."]}